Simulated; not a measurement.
{"property": "capture of carriers at a defect's level", "host": "wurtzite GaN", "formula": "GaN", "space_group": "P6_3mc", "defect": "Be on a site of Ga next to an interstitial F", "symbol": "Be_Ga–F_i", "level": "(-1/-2)", "series": ["Capture at the levels of Be_Ga–F_i in wurtzite GaN", "Capture at the (-1/-2) level of Be_Ga in wurtzite GaN, alone and with a neighbouring defect", "Capture at the (-1/-2) level of F_i in wurtzite GaN, alone and with a neighbouring defect"], "method": "Every value is calculated by DFT, and not measured, in our plane-wave PAW DFT code. Each is under its method's name: the screened hybrid HSE06; DD-r²SCAN, which is r²SCAN with a share of 1/ε∞ = 0.184 of unscreened exact exchange; the middle-range hybrid HISS; or plain r²SCAN, whose gap is too narrow. The cell has 156 sites, on r²SCAN's lattice, with one mean-value k-point and smooth cutoffs centred on 510 eV (HSE06 and HISS) and 570 eV (DD-r²SCAN and r²SCAN). Each charge's start came from a search of many sites, shapes and spins in r²SCAN and HSE06, on an earlier build. HSE06 relaxed those starts. To find two states that a downhill path joins, one charge's structure is then given the other charge and relaxed. Each method relaxed both states at those spins, and followed each along the line through the minima, with closed shells kept unpolarised. Lower electronic states were searched for at both minima's structures, and not at the other points. The points take a looser SCF tolerance than the default, which moved a test's energy by under 0.2 meV. Where the carrier leaves its orbital on the defect, the difference of the two curves is extended as a straight line. Levels have Kumagai and Oba's correction (Phys. Rev. B 89, 195205), and count from that method's own band edges. The ions beyond the cell are added, as a second vibration that a point charge displaces, to the relaxation energies, Huang–Rhys factors, light, barriers and cross-sections. Cross-sections follow Alkauskas, Yan and Van de Walle (Phys. Rev. B 90, 075202), on each method's anharmonic curves. All take HSE06's electron–phonon coupling with the bands within 26 meV of the edge, uncorrected for the cell's charge, and a point charge's Sommerfeld factor at HSE06's harmonic mean mass. That analysis is by our own code. There is no spin–orbit coupling, dispersion term, vibrational entropy or narrowing of the gap by vibrations.", "lab_check": {"result": "This kind missed most of the marks that were set before it was compared with measurements. Only its levels passed. The figures are HSE06's, mostly for Si, Ge and GaN, and no gate oxide or silicon nitride was checked.", "levels": "Passed in HSE06 and DD-r²SCAN, and missed in the other two. 55 of 57 were found, and missed by 0.13 eV on average (10% of the gap), and by up to 0.67. DD-r²SCAN's missed by 0.13, HISS's by 0.18 and r²SCAN's by 0.28. Differences within a host missed by 0.14 eV, which is 90% of their mean size, though those over 0.2 eV had the right sign in 93% of pairs. The only three in oxides (Ga₂O₃ and ZnO) were all about 0.4 eV too shallow (34 to 71% of their depth). HSE06's gaps of GaN and AlN are 8% too narrow, and the other hybrids' 5 to 16% too wide. Oxides' gaps may be further off.", "relaxation_energies": "Missed. 20 were too large by 0.17 eV on average (53% of the measured mean), as an offset and not a factor, and the other hybrids' were larger still. In GaN about 0.07 eV of that comes from how the measured ones are defined. Changes within a host were good to 28%, and those over 0.1 eV had the right sign in 96% of pairs. Ten phonon energies were 37% too low, largely as they leave out the ions beyond the cell.", "light": "Missed. All 16 energies were too low, by 0.45 eV on average (17%; DD-r²SCAN's missed by 12% and HISS's by 11%) and by up to 1.3 in ZnO, though changes over 0.2 eV within a host all had the right sign. Ten widths in GaN were within 11% on average, but their order was unreliable.", "cross_sections": "Missed badly. 30 of 44 got a value. The 16 that release under three times their relaxation energy were off by a median factor of 10, and by up to 10⁵. The other 14 were off by a median factor of about 6,000, and by up to 10¹⁰ or more, nearly all too low, as were all 7 at attractive centres.", "barriers": "Missed. The cross-sections' own had a value for only 11, which missed by 0.02 eV on average, or as much as their size. Of the 16 classical barriers on the curves, 8 were under 0.1 eV, and the rest were 0.12 to 2.3 eV. So a high barrier or a small cross-section here doesn't show that the real capture is slow."}, "known_error": "A random sample, of 69 levels of 25 defects, was repeated in HSE06 in a cell about twice as large, at one k-point. In gaps over 2 eV the levels moved by 0.3% of the gap on average, the relaxation energies by 1.5% of their mean and the barriers by 5% of theirs. In narrower gaps those were 1.3%, 7% and 27%, the last mostly in a few cases. Cross-sections typically moved under twofold, but at worst by over 10⁵ (in Ge). By the later, fuller set of those repeats, about one in nine distances between the minima, and one in seven Huang–Rhys factors, moved by 10% or more. Searching 26 crossings in all coordinates changed their barriers by about 20% of their mean, and lowered 5 by over 0.1 eV. In a small cell, VASP's HSE06 repeated 172 sums of the two relaxation energies to 0.3% of their mean in the wider gaps, and to 0.5% in the narrower. In one more it ended in another electronic state, and was 55% higher. A barrier that rests on an extended curve is rough. Searching 61 defects again, with three times the random moves, found a lower state at 7 of their 183 stable charges (4%).", "definitions": "Q is the mass-weighted distance along the straight line from the higher charge's minimum (x = 0) to the lower's (x = 1). A charge's relaxation energy is its energy at the other's structure above its own minimum. Its phonon energy is from the cell's curvature along Q about that minimum, and its Huang–Rhys factor counts the phonons in its relaxation. A barrier on the curves is the least classical energy at which the two states meet, with the carrier at its band's edge. Tunnelling or a crossing off the line can make a real activation energy far lower, and a repulsive centre's field adds to it. Marcus's is (released − λ)²/4λ, for the mean relaxation energy λ, where the two are within twofold. A capture is inverted if it releases more than the final charge's relaxation energy. Light's energies are vertical ones, between the level and that band's edge. They're given where they lie in the gap and both charges keep the carrier on the defect, and don't show that it glows. A width is at half height, for a Gaussian. It takes one vibration along the line for all those in the cell, and so is narrower than they would give wherever soft and stiff ones both take part. A cross-section is for direct capture by many phonons alone, into one final structure, and is the coefficient over √(3kT/m), with the density-of-states mass. It leaves out capture through excited or hydrogen-like states, other vibrations, Auger capture and light, so a real one can be far larger. The carrier is taken to be in its band, though many oxides trap holes by themselves. A host's atom between the sites, with an empty site beside it, has sometimes just swung aside by about 1 Å, with its bonds whole. A small v is a vacancy.", "notes_with_values_in_HSE06_unless_they_name_another_method": ["Some of these results are doubtful; see the notes after them."], "band_gap_eV": {"HSE06": 3.21, "DD-r²SCAN": 3.69, "HISS": 4.06, "r²SCAN": 2.36}, "level_above_valence_band_eV": {"HSE06": 2.19, "DD-r²SCAN": 2.48, "HISS": 2.64, "r²SCAN": 1.69}, "distance_between_the_minima_u½Å": {"HSE06": 2.54, "DD-r²SCAN": 2.63, "HISS": 2.67, "r²SCAN": 2.49}, "longest_move_of_an_atom_Å": {"HSE06": 0.22, "DD-r²SCAN": 0.24, "HISS": 0.25, "r²SCAN": 0.22}, "part_of_each_relaxation_energy_from_ions_beyond_the_cell_eV": 0.14, "states": [{"charge": -1, "net_spin_μB": 1, "structure_in_HSE06": "One Be lies 0.42 Å from a 4-fold site of Ga, with 1 F at 1.53 Å and 3 N at 1.80 to 1.82 Å. One F lies between the sites, with 1 Be at 1.53 Å, 5 N at 2.05 to 2.66 Å and 4 Ga at 2.39 to 2.53 Å. Those two atoms are 1.53 Å apart.", "relaxation_energy_eV": {"HSE06": 1.05, "DD-r²SCAN": 1.12, "HISS": 1.25, "r²SCAN": 0.91}, "phonon_energy_meV": {"HSE06": 36, "DD-r²SCAN": 36, "HISS": 37, "r²SCAN": 35}, "Huang_Rhys_factor": {"HSE06": 27.0, "DD-r²SCAN": 29.0, "HISS": 31.0, "r²SCAN": 24.0}}, {"charge": -2, "net_spin_μB": 0, "structure_in_HSE06": "One Be lies 0.41 Å from a 4-fold site of Ga, with 1 F at 1.53 Å and 3 N at 1.80 to 1.84 Å. One F lies between the sites, with 1 Be at 1.53 Å, 5 N at 2.31 to 2.60 Å and 4 Ga at 2.38 to 2.41 Å. Those two atoms are 1.53 Å apart. Of the host's other atoms, these have drawn together: Ga–N from 3.23 to 2.05 Å.", "relaxation_energy_eV": {"HSE06": 1.27, "DD-r²SCAN": 1.29, "HISS": 1.35, "r²SCAN": 1.18}, "phonon_energy_meV": {"HSE06": 42, "DD-r²SCAN": 42, "HISS": 42, "r²SCAN": 41}, "Huang_Rhys_factor": {"HSE06": 28.0, "DD-r²SCAN": 29.0, "HISS": 30.0, "r²SCAN": 27.0}}], "electron_capture": {"reaction": "Be_Ga–F_i(-1) + e⁻ → Be_Ga–F_i(-2)", "centre": "repulsive", "energy_released_eV": {"HSE06": 1.02, "DD-r²SCAN": 1.21, "HISS": 1.42, "r²SCAN": 0.68}, "barrier_on_the_curves_eV": {"HSE06": 0.01, "DD-r²SCAN": 0.0, "HISS": 0.0, "r²SCAN": 0.05}, "Marcus's_barrier_eV": {"HSE06": 0.0, "DD-r²SCAN": 0.0, "HISS": 0.0, "r²SCAN": 0.03}, "emitted_light_eV": {"HISS": 0.07}, "absorbed_light_that_frees_the_carrier_eV": {"HSE06": 2.08, "DD-r²SCAN": 2.33, "HISS": 2.67, "r²SCAN": 1.59}, "doubts_on_the_cross_section": "The coupling along the line is very weak, as it is where symmetry forbids it, so other vibrations, or a band just past the edge, may carry the capture.", "direct_multiphonon_cross_section_at_300_K_cm²": {"HSE06": 1.5e-19, "DD-r²SCAN": 2.4e-19, "HISS": 2.8e-19, "r²SCAN": 3.1e-20}, "its_range_among_the_hybrids_in_decades": 0.3, "in_HSE06": {"coupling_eV_per_u½Å": 0.0011, "coupling_taken_at": "Be_Ga–F_i(-2)", "Sommerfeld_factor_at_300_K": 0.034, "coefficient_at_300_K_cm³_per_s": 3.8e-12, "cross_section_cm²": {"150 K": 6.2e-20, "450 K": 2e-19}, "its_activation_energy_near_300_K_eV": 0.02}}, "hole_capture": {"reaction": "Be_Ga–F_i(-2) + h⁺ → Be_Ga–F_i(-1)", "centre": "attractive", "energy_released_eV": {"HSE06": 2.19, "DD-r²SCAN": 2.48, "HISS": 2.64, "r²SCAN": 1.69}, "barrier_rests_on_an_extended_curve_in": "HSE06, DD-r²SCAN, HISS and r²SCAN", "Marcus's_barrier_eV": {"HSE06": 0.23, "DD-r²SCAN": 0.34, "HISS": 0.34, "r²SCAN": 0.1}, "emitted_light_eV": {"HSE06": 1.14, "DD-r²SCAN": 1.36, "HISS": 1.39, "r²SCAN": 0.78}, "its_width_at_0_K_eV": {"HSE06": 0.45, "DD-r²SCAN": 0.46, "HISS": 0.5, "r²SCAN": 0.4}, "absorbed_light_that_frees_the_carrier_eV": {"HISS": 3.99}, "doubts_on_the_cross_section": "With the coupling at Be_Ga–F_i(-2) instead, HSE06 gives 2.2e-20 cm². An attractive centre often captures much faster through its hydrogen-like states.", "direct_multiphonon_cross_section_at_300_K_cm²": {"HSE06": 2.1e-18, "DD-r²SCAN": 1e-19, "HISS": 2.6e-19, "r²SCAN": 1.3e-16}, "its_range_among_the_hybrids_in_decades": 1.3, "in_HSE06": {"coupling_eV_per_u½Å": 0.01, "coupling_taken_at": "Be_Ga–F_i(-1)", "Sommerfeld_factor_at_300_K": 23.0, "coefficient_at_300_K_cm³_per_s": 2.2e-11, "cross_section_cm²": {"150 K": 1.2e-18, "450 K": 5.8e-18}, "its_activation_energy_near_300_K_eV": 0.05}}, "agreement_between_methods": {"the_level_lies": {"in the gap's upper half": "HSE06, DD-r²SCAN, HISS and r²SCAN"}, "the_lower_barrier_on_the_curves_is": {"the electron's": "HSE06, DD-r²SCAN, HISS and r²SCAN"}, "the_electron's_capture_is": {"not inverted": "HSE06, DD-r²SCAN and r²SCAN", "inverted": "HISS"}, "the_hole's_capture_is": {"inverted": "HSE06, DD-r²SCAN, HISS and r²SCAN"}, "range_of_λ_among_the_hybrids_as_percent_of_its_mean": 12}, "atoms_in_HSE06": {"orbital_that_takes_the_carrier": "By Löwdin's projections at x = 0.5 and one k-point, which can make like atoms differ, it has 61% on N4 (mostly p), 9% on N7 (mostly p) and 7% on F1 (mostly p), and 5% on the half of the atoms that is furthest from the defect.", "bonds_and_near_distances_that_change_most_Å_from_-1_to_-2": ["Ga3–N4 2.460 → 2.049", "Ga3–N8 1.973 → 2.129", "Ga2–N4 1.924 → 1.883", "N7–Ga4 1.923 → 1.883", "Ga5–N7 1.924 → 1.883", "Ga1–N4 1.924 → 1.884"], "columns": "atom | place at x = 0, in Å from the defect's middle | move to x = 1, in Å | moments at x = 0 and 1, in μB | Bader charges likewise", "nearest_atoms": ["Be1 | 0.00 -0.38 -0.66 | 0.00 0.04 0.03 | 0.00 0.00 | 1.73 1.73", "F1 | 0.00 0.38 0.66 | 0.00 0.14 -0.04 | 0.11 0.00 | -0.87 -0.92", "N1 | 1.59 0.36 -1.06 | 0.01 0.00 0.00 | 0.01 0.00 | -1.79 -1.80", "N2 | -1.59 0.36 -1.06 | -0.01 0.00 0.00 | 0.01 0.00 | -1.79 -1.80", "N3 | 0.00 -2.19 -0.88 | 0.00 0.01 0.01 | 0.00 0.00 | -1.81 -1.80", "N4 | 0.00 -0.63 2.45 | 0.00 0.02 0.19 | 0.67 0.00 | -1.24 -1.67", "Ga1 | -1.62 0.41 2.42 | 0.04 -0.02 -0.02 | 0.02 0.00 | 1.73 1.72", "Ga2 | 1.62 0.41 2.42 | -0.04 -0.01 -0.02 | 0.02 0.00 | 1.73 1.72", "N5 | -1.64 0.42 4.38 | -0.06 0.03 0.01 | 0.02 0.00 | -1.69 -1.71", "N6 | 1.64 0.42 4.38 | 0.06 0.04 0.01 | 0.02 0.00 | -1.69 -1.71", "Ga3 | 0.00 -0.53 4.91 | 0.00 -0.03 -0.22 | 0.02 0.00 | 1.70 1.73", "N7 | 0.00 -2.43 4.39 | 0.00 -0.11 0.04 | 0.07 0.00 | -1.67 -1.71", "Ga4 | -1.61 -3.30 4.96 | -0.01 -0.03 0.02 | 0.01 0.00 | 1.69 1.69", "Ga5 | 1.62 -3.31 4.96 | 0.01 -0.03 0.02 | 0.01 0.00 | 1.69 1.69", "N8 | 0.00 -0.53 6.88 | 0.00 -0.01 -0.07 | 0.00 0.00 | -1.69 -1.68"]}, "curves_in_HSE06": {"columns": "x | Q in u½Å | the cell's energy in eV above its own minimum, of Be_Ga–F_i(-1) | of Be_Ga–F_i(-2). Brackets mark a point that the curve leaves out, as one charge's electrons are changing their state there or before it, and a dash one that wasn't obtained.", "points": ["-1.48 | -3.77 | 2.623 | –", "-1.12 | -2.84 | 1.419 | (4.363)", "-0.75 | -1.91 | 0.616 | (3.230)", "-0.38 | -0.97 | 0.151 | 2.082", "0.00 | 0.00 | 0.000 | 1.128", "0.25 | 0.64 | 0.061 | 0.655", "0.50 | 1.27 | 0.238 | 0.304", "0.75 | 1.91 | 0.523 | 0.080", "1.00 | 2.54 | 0.909 | 0.000", "1.34 | 3.40 | (1.581) | 0.173", "1.61 | 4.10 | (2.267) | 0.644", "1.86 | 4.74 | – | 1.454", "2.10 | 5.33 | – | 2.667"]}, "host_crystal": {"primitive_cell_Å": ["3.1839 0.0000 0.0000", "-1.5920 2.7574 0.0000", "0.0000 0.0000 5.1846"], "supercell_matrix": [[3, -1, 1], [-2, -3, 2], [1, -2, -2]], "nearest_image_Å": 12.6, "means_over_directions_in_r²SCAN": {"optical_permittivity": 5.43, "static_permittivity": 9.95, "mean_longitudinal_optical_phonon_meV": 91}, "masses_of_one_band_and_valley_in_HSE06": {"electron": {"density_of_states": 0.2, "harmonic_mean": 0.2}, "hole": {"density_of_states": 1.4, "harmonic_mean": 0.51}}}, "notes_on_the_results": {"notes_with_values_in_HSE06_unless_they_name_another_method": ["In the search for starts this pair at -2 lay above its separated parts at every Fermi level, so there it isn't bound, and would last only while they can't move."]}, "run_times": ["HSE06 relaxation and search for lower electronic states in our DFT code, 3 runs (157 atoms): 23 to 28 s each on one H100.", "HSE06 in our DFT code: both charges' relaxations, the points of both curves, and the searches for lower electronic states (157 atoms): 163 s on one H100.", "HSE06 relaxation of the perfect supercell, and band edges in the primitive cell, in our DFT code (156 atoms): 16 s on one H200.", "HSE06 electron–phonon couplings with the band edges in our DFT code (157 atoms): 160 s on one H100.", "DD-r²SCAN in our DFT code: both charges' relaxations, the points of both curves, and the searches for lower electronic states (157 atoms): 208 s on one H100.", "DD-r²SCAN relaxation of the perfect supercell, and band edges in the primitive cell, in our DFT code (156 atoms): 23 s on one H200.", "HISS in our DFT code: both charges' relaxations, the points of both curves, and the searches for lower electronic states (157 atoms): 313 s on one H100.", "HISS relaxation of the perfect supercell, and band edges in the primitive cell, in our DFT code (156 atoms): 27 s on one H200.", "r²SCAN in our DFT code: both charges' relaxations, the points of both curves, and the searches for lower electronic states (157 atoms): 1,032 s on 32 vCPUs (AMD EPYC 9755).", "r²SCAN relaxation of the perfect supercell, and band edges in the primitive cell, in our DFT code (156 atoms): 24 s on 32 vCPUs (AMD EPYC)."]}